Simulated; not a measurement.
{"material": "amorphous SiO₂/largely crystalline HfO₂ with an oxide layer of 75% Mo and 25% La", "family": "dipole layers between amorphous silica and largely crystalline hafnia", "design": {"dopant": "Mo", "codopant": "La", "share": 25}, "added_cations_1e14_per_cm2": {"La": 1.81, "Mo": 5.44}, "method": "Learned potentials made this structure. NEP89 quenched the two films, and PET-MAD relaxed them, and then, with every mass set to 25 u, melted the middle of the stack at 5000 K, held it at 3200 K for 4.5 ps, cooled it to 1400 K in 9 ps and then to 100 K, and relaxed it. r²SCAN at 500 eV (PAW, Γ point, dipole correction) then relaxed it for up to 12 steps, towards 0.12 eV/Å. Atoms tagged 0 stayed where the potentials put them, and those tagged 2 moved as one body. The undoped stacks' and crystalline oxides' values were calculated beforehand in the DFT code, with the same PAW files. A threshold shift is the vacuum step of a blank, which is the same stack with a layer of HfO₂, less this stack's.", "check_against_measurements": "This method missed its check: for six elements, differences between mean shifts were 0.32 V off, where 0.25 was allowed and predicting no change gives 0.44. That supports a large change's direction, and not its size. The other quantities are unchecked. No measured shift was compared for Mo.", "limits": "There is no silicon channel, gate metal or fixed charge, and the layer was put at the interface by hand. The potentials have no explicit long-range electrostatics. PET-MAD's energies favour large dipoles more than r²SCAN's do, so it probably exaggerates differences between layers. The slab's free faces can set its gap. The melt's height is fixed by an assumed volume for each oxide, which the added thickness mostly repeats.", "note": "This is one small glass. Its step scatters from glass to glass by 0.6 to 1.2 V, depending on the layer, so only the mean of many is a prediction. A state's shares are as the DFT code divides it among the atoms, and another division would give other shares.", "zero_of_the_shifts": "The blank only adds HfO₂ to HfO₂, which should shift nothing, yet its vacuum step lies 0.26 ± 0.05 V from that of the stack with no layer, for an unknown cause. So the zero of these shifts is unsure by about that much, and those from the blank were mostly more negative than the measured ones.", "threshold_shift_of_all_cells_V": {"mean": -0.326, "standard_error": 0.084, "cells": 125, "mean_from_the_stack_with_no_layer": -0.053}, "r2SCAN": {"vacuum_step_hafnia_less_silica_eV": -1.138, "slab_gap_eV": 2.52, "highest_filled_state_shares": {"O": 0.96, "Si": 0.0, "Hf": 0.04, "Mo": 0.0, "La": 0.0}, "lowest_empty_state_shares": {"O": 0.38, "Si": 0.0, "Hf": 0.02, "Mo": 0.58, "La": 0.02}, "threshold_shift_V": 0.37, "largest_force_left_eV_per_angstrom": 0.069, "dopants": {"La": {"effective_coordination_number": 5.22, "oxygen_bond_angstrom": 2.418, "share_of_its_oxygens_on_Si": 0.14, "share_of_its_oxygens_on_Hf": 0.36}, "Mo": {"effective_coordination_number": 3.95, "oxygen_bond_angstrom": 1.783, "share_of_its_oxygens_on_Si": 0.08, "share_of_its_oxygens_on_Hf": 0.46}}, "Si_O_Si_bridges": 46, "oxygens_on_one_Si": 4, "O_O_bonds": 0}, "structure_from_the_learned_potentials": {"cell_angstrom": [10.5, 10.5, 31.0], "elements": "O Si Si O O Si Si O O Si O O O O O O Si Si O O O O O Si O O O O O Si O O Si Si Si O O O O O Si O Si O O Si O Si O O O O O O Si Si Si O Si O Si O O O O O Si Si Si O O O O O Hf O O O O O Hf O Hf O Hf O O O O Hf O O O O O Hf O Hf Hf O Hf O O Hf Hf O O O O Hf O O Hf O O Hf Hf O Hf Hf O Hf Hf O O O Hf O O O O Hf O Hf O O Hf Hf O O O O O O O O O O Mo O O O O La Mo O O O Mo Mo O O Mo O O La O O O Mo O O O", "tags": "10001001011011011111001100001111101001110010110010011001110010110010011122221221212122121122222112222121121211221221121211111121211221122211111111111111111111111111111111111", "positions_angstrom": [[1.904, 3.015, 11.126], [0.858, 0.258, 6.757], [0.683, 7.931, 6.409], [0.767, 7.976, 8.04], [6.903, 2.807, 15.087], [5.648, 7.048, 6.664], [1.409, 3.101, 6.822], [5.05, 8.741, 17.164], [6.904, 7.275, 5.612], [3.932, 10.44, 11.09], [0.149, 9.518, 12.356], [8.52, 2.298, 8.285], [2.556, 5.046, 12.97], [2.709, 2.282, 14.704], [2.857, 6.079, 8.129], [2.757, 10.227, 12.204], [3.135, 6.59, 13.337], [8.511, 2.96, 14.623], [9.114, 7.686, 11.328], [1.725, 8.678, 10.419], [10.346, 3.455, 6.564], [1.143, 9.414, 5.875], [8.965, 7.32, 15.528], [9.424, 9.266, 11.298], [4.306, 6.373, 6.008], [8.108, 4.556, 7.063], [7.948, 8.412, 7.696], [8.141, 2.042, 5.812], [8.099, 10.105, 11.742], [7.899, 2.788, 9.67], [8.087, 5.385, 11.908], [2.0, 5.533, 10.502], [4.937, 7.454, 11.023], [8.178, 8.204, 6.076], [6.809, 0.164, 10.924], [1.36, 10.481, 8.28], [1.685, 6.778, 5.882], [3.392, 1.141, 10.03], [6.569, 9.649, 9.68], [4.288, 8.895, 10.589], [8.206, 0.493, 6.365], [6.148, 6.028, 7.812], [9.113, 4.133, 11.951], [6.993, 0.261, 7.46], [9.483, 5.845, 17.747], [1.672, 9.014, 12.036], [1.627, 2.932, 8.409], [8.802, 3.104, 6.888], [9.952, 9.635, 9.803], [5.395, 8.51, 7.393], [6.852, 3.969, 9.314], [9.133, 3.368, 10.533], [4.52, 6.3, 9.995], [9.749, 0.4, 6.88], [2.838, 5.842, 6.535], [2.658, 2.618, 9.716], [7.968, 6.645, 10.896], [6.552, 7.404, 11.067], [6.639, 9.308, 8.129], [1.596, 1.596, 6.189], [1.632, 4.52, 11.717], [2.412, 4.269, 6.25], [5.392, 0.343, 11.715], [7.128, 1.641, 10.432], [9.667, 7.594, 5.886], [8.064, 9.692, 5.37], [3.292, 5.407, 9.514], [0.899, 9.18, 9.13], [7.376, 5.182, 8.38], [8.249, 6.131, 9.374], [0.118, 4.633, 12.249], [3.741, 3.829, 9.466], [4.479, 6.644, 23.818], [4.149, 8.394, 25.629], [3.0, 10.144, 25.203], [6.958, 4.894, 25.583], [4.468, 7.19, 19.291], [9.402, 8.397, 25.626], [7.0, 10.148, 23.623], [3.067, 5.566, 21.213], [0.337, 1.394, 24.097], [4.485, 8.877, 14.31], [5.593, 4.894, 24.104], [5.457, 8.376, 22.038], [3.003, 3.144, 25.201], [1.706, 4.9, 25.579], [8.343, 2.008, 21.234], [7.006, 6.638, 23.621], [1.221, 10.494, 15.258], [9.23, 8.77, 19.779], [4.476, 3.144, 23.81], [4.475, 10.147, 23.818], [9.728, 6.648, 23.813], [1.704, 1.394, 25.569], [9.401, 4.9, 25.63], [1.543, 10.09, 21.54], [0.454, 8.429, 22.052], [8.256, 6.645, 25.206], [5.592, 1.396, 24.108], [9.399, 1.39, 25.625], [8.255, 3.145, 25.211], [7.965, 8.477, 18.242], [1.751, 3.148, 23.617], [10.018, 3.11, 21.41], [1.162, 1.184, 18.834], [7.007, 3.145, 23.625], [0.256, 10.124, 19.982], [9.727, 3.148, 23.821], [0.524, 1.393, 21.991], [8.414, 1.603, 19.109], [9.721, 10.144, 23.808], [6.96, 8.394, 25.575], [6.272, 7.537, 18.332], [1.751, 10.142, 23.616], [1.756, 6.644, 23.616], [6.623, 3.17, 21.292], [8.014, 6.444, 21.651], [4.146, 1.399, 25.629], [4.809, 6.715, 21.178], [3.003, 6.643, 25.204], [1.33, 5.898, 19.392], [6.553, 10.022, 21.341], [3.551, 9.2, 19.094], [2.728, 0.348, 20.131], [8.919, 4.502, 15.124], [7.956, 10.396, 19.927], [0.342, 4.898, 24.102], [6.714, 6.609, 20.147], [1.708, 8.396, 25.573], [8.068, 8.54, 21.5], [0.439, 4.884, 21.987], [8.255, 10.144, 25.205], [6.957, 1.399, 25.584], [1.177, 6.66, 21.35], [1.962, 2.909, 19.95], [4.148, 4.89, 25.624], [0.341, 8.398, 24.098], [5.589, 8.396, 24.105], [3.52, 6.383, 14.864], [10.136, 2.63, 19.474], [2.633, 8.307, 20.77], [4.332, 0.669, 15.847], [3.322, 4.724, 18.196], [4.433, 6.945, 12.457], [10.499, 8.236, 17.996], [7.794, 3.909, 17.33], [7.163, 1.096, 17.343], [8.581, 3.062, 13.022], [8.496, 5.874, 16.343], [6.757, 6.268, 16.841], [1.675, 2.306, 17.082], [6.962, 9.818, 15.14], [2.528, 0.006, 17.684], [2.986, 4.454, 15.777], [2.396, 1.063, 15.937], [4.897, 3.227, 16.919], [8.358, 4.474, 21.457], [1.151, 5.864, 16.387], [5.275, 9.64, 15.576], [3.103, 4.235, 19.846], [9.892, 0.677, 17.863], [6.787, 2.761, 19.31], [6.573, 2.75, 16.914], [4.599, 3.52, 20.331], [2.001, 7.709, 12.93], [9.241, 10.094, 16.001], [5.828, 1.36, 21.934], [9.285, 1.71, 15.191], [2.575, 7.782, 17.756], [1.105, 6.845, 17.846], [5.806, 5.08, 21.983], [5.397, 9.609, 19.712], [9.697, 6.865, 20.543]]}, "structure_after_r2SCAN": {"cell_angstrom": [10.5, 10.5, 31.0], "elements": "O Si Si O O Si Si O O Si O O O O O O Si Si O O O O O Si O O O O O Si O O Si Si Si O O O O O Si O Si O O Si O Si O O O O O O Si Si Si O Si O Si O O O O O Si Si Si O O O O O Hf O O O O O Hf O Hf O Hf O O O O Hf O O O O O Hf O Hf Hf O Hf O O Hf Hf O O O O Hf O O Hf O O Hf Hf O Hf Hf O Hf Hf O O O Hf O O O O Hf O Hf O O Hf Hf O O O O O O O O O O Mo O O O O La Mo O O O Mo Mo O O Mo O O La O O O Mo O O O", "tags": "10001001011011011111001100001111101001110010110010011001110010110010011122221221212122121122222112222121121211221221121211111121211221122211111111111111111111111111111111111", "positions_angstrom": [[1.847, 3.011, 11.129], [0.858, 0.258, 6.757], [0.683, 7.931, 6.409], [0.767, 7.976, 8.04], [6.732, 3.209, 15.472], [5.648, 7.048, 6.664], [1.409, 3.101, 6.822], [4.905, 9.155, 17.583], [6.904, 7.275, 5.612], [3.903, 10.437, 11.1], [0.117, 9.571, 12.319], [8.52, 2.298, 8.285], [2.501, 5.105, 12.879], [2.403, 2.57, 15.031], [2.857, 6.079, 8.129], [2.738, 10.224, 12.222], [3.049, 6.618, 13.328], [8.34, 3.359, 14.993], [9.043, 7.737, 11.324], [1.712, 8.686, 10.422], [10.346, 3.455, 6.564], [1.143, 9.414, 5.875], [8.75, 7.717, 15.96], [9.396, 9.307, 11.269], [4.306, 6.373, 6.008], [8.108, 4.556, 7.063], [7.948, 8.412, 7.696], [8.141, 2.042, 5.812], [8.089, 10.188, 11.688], [7.842, 2.747, 9.678], [8.037, 5.416, 11.899], [1.852, 5.497, 10.423], [4.879, 7.468, 11.063], [8.178, 8.204, 6.076], [6.754, 0.152, 10.893], [1.36, 10.481, 8.28], [1.685, 6.778, 5.882], [3.366, 1.146, 10.055], [6.547, 9.591, 9.683], [4.251, 8.901, 10.577], [8.206, 0.493, 6.365], [6.148, 6.028, 7.812], [8.998, 4.135, 12.086], [6.993, 0.261, 7.46], [9.431, 6.211, 18.101], [1.628, 9.039, 12.031], [1.627, 2.932, 8.409], [8.802, 3.104, 6.888], [9.942, 9.636, 9.773], [5.395, 8.51, 7.393], [6.852, 3.969, 9.314], [8.945, 3.187, 10.773], [4.41, 6.285, 10.096], [9.749, 0.4, 6.88], [2.838, 5.842, 6.535], [2.63, 2.62, 9.736], [7.927, 6.667, 10.889], [6.491, 7.381, 11.059], [6.639, 9.308, 8.129], [1.596, 1.596, 6.189], [1.543, 4.524, 11.69], [2.412, 4.269, 6.25], [5.367, 0.306, 11.736], [6.937, 1.599, 10.274], [9.667, 7.594, 5.886], [8.064, 9.692, 5.37], [3.214, 5.402, 9.532], [0.899, 9.18, 9.13], [7.376, 5.182, 8.38], [8.239, 6.136, 9.375], [0.039, 4.596, 12.255], [3.706, 3.837, 9.504], [4.295, 7.202, 24.252], [3.965, 8.951, 26.063], [2.817, 10.701, 25.638], [6.774, 5.452, 26.017], [4.292, 7.675, 19.763], [9.218, 8.954, 26.061], [6.817, 10.705, 24.058], [2.86, 6.152, 21.611], [0.153, 1.952, 24.531], [4.431, 8.915, 14.72], [5.41, 5.451, 24.539], [5.275, 8.921, 22.469], [2.82, 3.701, 25.635], [1.522, 5.457, 26.014], [8.15, 2.602, 21.648], [6.823, 7.196, 24.056], [0.911, 10.807, 15.744], [9.081, 9.362, 20.198], [4.293, 3.702, 24.244], [4.291, 10.704, 24.253], [9.544, 7.205, 24.248], [1.52, 1.952, 26.004], [9.217, 5.457, 26.064], [1.379, 10.652, 21.969], [0.283, 8.99, 22.49], [8.073, 7.202, 25.641], [5.408, 1.954, 24.542], [9.215, 1.947, 26.059], [8.071, 3.703, 25.646], [7.792, 9.03, 18.69], [1.567, 3.706, 24.051], [9.813, 3.675, 21.891], [1.047, 1.764, 19.25], [6.823, 3.702, 24.059], [0.125, 10.675, 20.397], [9.543, 3.706, 24.255], [0.345, 1.956, 22.423], [8.282, 2.183, 19.544], [9.537, 10.702, 24.242], [6.776, 8.951, 26.009], [6.122, 8.029, 18.829], [1.567, 10.699, 24.05], [1.572, 7.201, 24.051], [6.406, 3.738, 21.666], [7.943, 7.026, 22.106], [3.962, 1.956, 26.063], [4.662, 7.198, 21.662], [2.819, 7.201, 25.639], [1.202, 6.442, 19.778], [6.378, 10.567, 21.757], [3.383, 9.726, 19.543], [2.572, 0.92, 20.562], [8.721, 4.906, 15.491], [7.807, 10.981, 20.372], [0.158, 5.456, 24.536], [6.57, 7.148, 20.656], [1.524, 8.954, 26.008], [7.907, 9.11, 21.919], [0.216, 5.473, 22.418], [8.071, 10.701, 25.64], [6.774, 1.956, 26.018], [1.024, 7.22, 21.767], [2.028, 3.559, 20.099], [3.964, 5.447, 26.058], [0.157, 8.955, 24.533], [5.406, 8.953, 24.539], [3.341, 6.422, 14.874], [10.054, 3.174, 19.973], [2.431, 8.885, 21.191], [4.004, 0.869, 16.049], [3.071, 5.464, 18.3], [4.386, 7.065, 12.54], [10.298, 8.728, 18.359], [7.582, 4.338, 17.711], [7.008, 1.544, 17.769], [8.454, 3.353, 13.38], [8.335, 6.259, 16.773], [6.648, 6.722, 17.39], [1.454, 2.726, 17.413], [6.742, 10.225, 15.527], [2.385, 0.516, 18.111], [2.677, 4.748, 16.078], [2.126, 1.39, 16.309], [4.658, 3.548, 17.259], [8.137, 5.043, 21.866], [1.039, 6.539, 16.659], [5.068, 9.901, 15.918], [2.954, 5.035, 19.995], [9.721, 1.217, 18.335], [6.57, 3.216, 19.71], [6.365, 3.157, 17.295], [4.568, 4.556, 20.42], [1.914, 7.734, 12.928], [8.96, 10.529, 16.554], [5.635, 1.927, 22.333], [9.107, 2.131, 15.623], [2.402, 8.36, 18.194], [0.956, 7.383, 18.185], [5.578, 5.56, 22.466], [5.254, 10.098, 20.118], [9.555, 7.446, 20.931]]}, "run_times": ["melt and quench of 2 cells with the learned potential PET-MAD, 64 runs (173 atoms): 2,351 to 5,609 s each on 4 vCPUs (AMD EPYC, Intel Xeon).", "r²SCAN relaxation, 127 runs (173 atoms): 161 to 933 s each on 16 vCPUs (AMD EPYC, Intel Xeon).", "HSE06 single point, 4 runs (173 atoms): 524 to 1,061 s each on 16 vCPUs (AMD EPYC, Intel Xeon)."]}